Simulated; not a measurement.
{"series": "cyclo[CCHCH(O)CHCHCH]* → cyclo[CCCH(O)CHCHCH]* + H*, on the clean faces of conductors", "what_changes": "the face", "about": "These values are gathered from the members' own records, and the series may have further members that aren't given here. A pair of members is compared in the methods that have both. The methods disagree on it if two put it in opposite orders, each by more than any stated margin, and it's otherwise too close to tell if one is within that margin. Signs are counted likewise. A percentage is null where the mean size is within the margin. Agreement between methods doesn't show that they're right.", "quantities": [{"quantity": "the reaction's energy, in eV", "methods_and_checks": ["Plane-wave PAW DFT. rev-vdW-DF2 made the structures and vibrations, from starts that learned potentials proposed, and r²SCAN+rVV10, optB88-vdW and RPBE are single points on those structures. optB88-vdW is close kin to rev-vdW-DF2, so their agreement shows little, and RPBE has no dispersion, so it binds large fragments too weakly. A star marks what is adsorbed. Each fragment is alone in its cell on a clean face, where a film that grows is crowded and rough. Energies are electronic, with no zero-point energy unless they say so. Against 9 binding energies of H, O and small molecules on Ru, Rh and Ir, derived from measurements, the mean absolute error was 0.33 eV (29% of the mean size) in rev-vdW-DF2, 0.49 (43%) in r²SCAN+rVV10, 0.33 (29%) in optB88-vdW and 0.29 (25%) in RPBE. In rev-vdW-DF2, all of them were too strong. RPBE's error is mostly that of NH₃ and two alkanes, which it binds too weakly or not at all. In rev-vdW-DF2, 7 differences between them of over 0.2 eV (0.61 on average) were 25% off, and 100% had the right sign. So rev-vdW-DF2 missed our pass mark (0.2 eV and 25%, with differences under 50% off and 85% right in sign). Trends between faces are barely tested. No measured case had a halogen, a precursor or a large ligand, or was on Mo or a compound."], "members": [{"member": "Ir(211)", "rev-vdW-DF2": -0.39, "r²SCAN+rVV10": -0.57, "optB88-vdW": -0.24, "RPBE": -0.09}, {"member": "Mo(110)", "rev-vdW-DF2": -0.09, "r²SCAN+rVV10": -0.18, "optB88-vdW": -0.05, "RPBE": -0.04}, {"member": "Mo(321)", "rev-vdW-DF2": -0.9, "r²SCAN+rVV10": -0.99, "optB88-vdW": -0.87, "RPBE": -0.88}, {"member": "Rh(211)", "rev-vdW-DF2": -0.42, "r²SCAN+rVV10": -0.52, "optB88-vdW": -0.36, "RPBE": -0.24}, {"member": "Ru(10-15)", "rev-vdW-DF2": -0.45, "r²SCAN+rVV10": -0.53, "optB88-vdW": -0.37, "RPBE": -0.36}], "agreement": {"margin": 0.05, "all methods but RPBE": {"on_each_member's_sign": {"agree": 4, "disagree": 0, "too_close_to_tell": 1}, "on_each_pair's_order": {"agree": 7, "disagree": 0, "too_close_to_tell": 3}}, "all methods": {"on_each_member's_sign": {"agree": 4, "disagree": 0, "too_close_to_tell": 1}, "on_each_pair's_order": {"agree": 6, "disagree": 0, "too_close_to_tell": 4}}, "r²SCAN+rVV10 against rev-vdW-DF2": {"on_each_member's_sign": {"agree": 5, "disagree": 0}, "on_each_pair's_order": {"agree": 7, "disagree": 0, "too_close_to_tell": 3}, "mean_difference": -0.108, "mean_absolute_difference_as_percent_of_the_mean_size": 24.0, "mean_absolute_difference_in_changes_between_members_as_percent_of_their_mean_size": 12.5}, "optB88-vdW against rev-vdW-DF2": {"on_each_member's_sign": {"agree": 4, "disagree": 0, "too_close_to_tell": 1}, "on_each_pair's_order": {"agree": 8, "disagree": 0, "too_close_to_tell": 2}, "mean_difference": 0.072, "mean_absolute_difference_as_percent_of_the_mean_size": 16.0, "mean_absolute_difference_in_changes_between_members_as_percent_of_their_mean_size": 16.7}, "RPBE against rev-vdW-DF2": {"on_each_member's_sign": {"agree": 4, "disagree": 0, "too_close_to_tell": 1}, "on_each_pair's_order": {"agree": 7, "disagree": 0, "too_close_to_tell": 3}, "mean_difference": 0.128, "mean_absolute_difference_as_percent_of_the_mean_size": 28.4, "mean_absolute_difference_in_changes_between_members_as_percent_of_their_mean_size": 41.1}}}, {"quantity": "the barrier, as the rise from the reactants to the highest of them, the top and the products, in eV", "methods_and_checks": ["Plane-wave PAW DFT. rev-vdW-DF2 made the structures and vibrations, from starts that learned potentials proposed, and r²SCAN+rVV10, optB88-vdW and RPBE are single points on those structures. optB88-vdW is close kin to rev-vdW-DF2, so their agreement shows little, and RPBE has no dispersion, so it binds large fragments too weakly. A star marks what is adsorbed. Each fragment is alone in its cell on a clean face, where a film that grows is crowded and rough. Energies are electronic, with no zero-point energy unless they say so. Against 15 barriers of small molecules on Ru, Rh, Ir and NiAl, derived from measurements (three are those of functionals that match molecular beams, one of them RPBE), the mean absolute error was 0.41 eV (46% of the mean size) in rev-vdW-DF2, 0.50 (55%) in r²SCAN+rVV10, 0.35 (39%) in optB88-vdW and 0.16 (18%) in RPBE. On average rev-vdW-DF2 put the 7 from the gas 0.56 eV (77%) too low, the 5 splittings on the surface 0.29 eV (31%) too low and the 3 recombinations 0.28 eV (22%) too high. In rev-vdW-DF2, 29 differences between them of over 0.2 eV (0.87 on average) were 58% off, and 86% had the right sign. So rev-vdW-DF2 missed our pass mark (0.2 eV and 25%, with differences under 50% off and 85% right in sign). RPBE met it. Trends between faces are barely tested. No measured case had a halogen, a precursor or a large ligand, or was on Mo or a silicide."], "members": [{"member": "Ir(211)", "rev-vdW-DF2": 0.47, "r²SCAN+rVV10": 0.34, "optB88-vdW": 0.62, "RPBE": 0.77}, {"member": "Mo(110)", "rev-vdW-DF2": 1.11, "r²SCAN+rVV10": 1.14, "optB88-vdW": 1.17, "RPBE": 1.16}, {"member": "Mo(321)", "rev-vdW-DF2": 0.21, "r²SCAN+rVV10": 0.22, "optB88-vdW": 0.28, "RPBE": 0.29}, {"member": "Rh(211)", "rev-vdW-DF2": 0.27, "r²SCAN+rVV10": 0.26, "optB88-vdW": 0.33, "RPBE": 0.33}, {"member": "Ru(10-15)", "rev-vdW-DF2": 0.24, "r²SCAN+rVV10": 0.2, "optB88-vdW": 0.35, "RPBE": 0.35}], "agreement": {"margin": 0.05, "all methods but RPBE": {"on_each_member's_sign": {"agree": 5, "disagree": 0}, "on_each_pair's_order": {"agree": 7, "disagree": 0, "too_close_to_tell": 3}}, "all methods": {"on_each_member's_sign": {"agree": 5, "disagree": 0}, "on_each_pair's_order": {"agree": 7, "disagree": 0, "too_close_to_tell": 3}}, "r²SCAN+rVV10 against rev-vdW-DF2": {"on_each_member's_sign": {"agree": 5, "disagree": 0}, "on_each_pair's_order": {"agree": 7, "disagree": 0, "too_close_to_tell": 3}, "mean_difference": -0.028, "mean_absolute_difference_as_percent_of_the_mean_size": 9.6, "mean_absolute_difference_in_changes_between_members_as_percent_of_their_mean_size": 18.2}, "optB88-vdW against rev-vdW-DF2": {"on_each_member's_sign": {"agree": 5, "disagree": 0}, "on_each_pair's_order": {"agree": 7, "disagree": 0, "too_close_to_tell": 3}, "mean_difference": 0.09, "mean_absolute_difference_as_percent_of_the_mean_size": 19.6, "mean_absolute_difference_in_changes_between_members_as_percent_of_their_mean_size": 11.3}, "RPBE against rev-vdW-DF2": {"on_each_member's_sign": {"agree": 5, "disagree": 0}, "on_each_pair's_order": {"agree": 7, "disagree": 0, "too_close_to_tell": 3}, "mean_difference": 0.12, "mean_absolute_difference_as_percent_of_the_mean_size": 26.1, "mean_absolute_difference_in_changes_between_members_as_percent_of_their_mean_size": 27.1}}}]}